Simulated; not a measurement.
{"formula": "SrFeF5", "space_group": "Cm", "property": "band gap", "method": {"name": "HSE06, without phonons or spin–orbit coupling", "program": "dft", "known_error": "In our tests on 44 magnetic insulators of 3d metals, HSE06 missed the measured gap, mostly an edge of absorption, by 0.7 eV on average, and was usually too wide."}, "notes": ["Whether the gap is direct is judged in the zone of the magnetic cell, which is twice as large as the crystal's primitive cell and folds its bands.", "Excitations within a partly filled d shell can absorb light far below this gap.", "The remaining notes are on the crystal's structure and ground state.", "r²SCAN+U can choose the wrong magnetic order, or give one to a crystal that really has none."], "caution": "The crystal's structure or ground state is in some doubt; see the notes after the results.", "values": {"band_gap_eV": 5.09, "gap_type": "indirect, but nearly direct", "least_direct_gap_eV": 5.11, "sizes_of_the_largest_moments_within_atomic_spheres_μB": {"Fe": 4.05, "F": 0.12}}, "structure": {"cell": {"a": 9.572, "b": 3.983, "c": 5.457, "beta": 91.39}, "sites": [["Sr", "2a", 0, 0, 0], ["Fe", "2a", 0.3236, 0, 0.5345], ["F", "2a", 0.1569, 0, 0.3509], ["F", "2a", 0.2337, 0, 0.8425], ["F", "2a", 0.4315, 0, 0.2397], ["F", "2a", 0.4965, 0, 0.737], ["F", "2a", 0.8425, 0, 0.5499]], "relaxed_in": "r²SCAN+U (U = 2.5 eV on Fe)", "starting_structure": "a calculated one from the Open Quantum Materials Database"}, "ground_state": {"method": "r²SCAN+U", "program": "dft", "energy_above_hull_meV_per_atom": 51, "band_gap_eV": 3.75, "magnetic_order": "antiferromagnetic"}, "notes_on_the_results": {"notes": ["The remaining notes are on the crystal's structure and ground state.", "The crystal's relaxation moved far from the starting structure.", "The crystal lies 51 meV per atom above another structure of this formula, a measured one (COD 1525539) in space group P2_1/c."]}, "run_times": {"this_property": ["HSE06 single point with band energies (14 atoms, 36 k-points, bands at 8 k-points, spin-polarised): 55 s on 16 vCPUs (Intel Xeon)."]}}